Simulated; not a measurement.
{"formula": "Sb2Te3", "space_group": "R-3m", "property": "core-level binding energy in X-ray photoemission", "of": {"line": "Sb 3d5/2"}, "method": {"name": "HSE06 without the valence electrons' spin–orbit coupling, with a core electron taken out of one atom in a supercell of 45 atoms, and the valence electrons relaxed (ΔSCF)", "program": "dft", "known_error": "In our tests without moments, this calculation in HSE06 put 15 measured lines of elements past Ti too low by 0.4 to 2.8 eV, so only differences between one element's crystals should be set against measurements."}, "notes": ["The hole leaves the supercell charged. The DFT code adds 0.05 eV for its periodic images, with the electrons' permittivity of 25.4 to 44.3 that it gives in r²SCAN.", "Counted from the valence band's top, an energy tells as much of that top as of the atom's charge, and a spectrum that is counted from the Fermi level would lie higher.", "If the valence band's top is mainly of the p states of Te, spin–orbit coupling would raise it, and the energy with it, by tenths of an eV.", "The energies are the calculation's own, with no measured line to set their scale. In the supercell, the DFT code's search for a lower state of the electrons was off. Satellites, vibrations and surfaces are left out.", "The remaining notes are on the crystal's structure and ground state.", "The ground state's two gaps alone don't show whether spin–orbit coupling has inverted the bands.", "Without spin–orbit coupling, a narrow gap in r²SCAN+rVV10 of a compound of Sb, Te, Hg or Tl can be too wide as well as too narrow.", "With spin–orbit coupling a gap in r²SCAN+rVV10 is usually too narrow, unless the bands are inverted, so it needn't be nearer the real one than the gap without."], "caution": "The crystal's structure or ground state is in some doubt; see the notes after the results.", "values": {"binding_energy_from_the_valence_band_top_eV": 526.16, "counted_from": "the valence band's top"}, "structure": {"cell": {"a": 4.284, "c": 30.999}, "sites": [["Sb", "6c", 0, 0, 0.3971], ["Te", "3a", 0, 0, 0], ["Te", "6c", 0, 0, 0.2148]], "relaxed_in": "r²SCAN+rVV10", "starting_structure": "a measured one from the Crystallography Open Database"}, "ground_state": {"method": "r²SCAN+rVV10", "program": "dft", "energy_above_hull_meV_per_atom": 0, "magnetic_order": "none"}, "notes_on_the_results": {"notes": ["The same calculation in plain r²SCAN gives 528.71 eV. Part of that difference is the core's own, and alike in all of the element's crystals.", "The remaining notes are on the crystal's structure and ground state.", "Learned potentials relaxed some other structures of this formula and put them higher, and DFT didn't calculate them, so one may still be lower."]}, "run_times": {"this_property": ["HSE06 single point (5 atoms, 54 k-points): 13 s on 16 vCPUs (AMD EPYC).", "r²SCAN DFPT permittivity and Born charges with their ground state (5 atoms, 242 k-points, 2,048-point k-mesh for the density and further k-points of its own for the field's response): 53 s on 16 vCPUs (AMD EPYC).", "pydefect, image-charge correction: 2 s on 4 vCPUs (AMD EPYC).", "HSE06 ΔSCF core-level binding energy from a ground state and a spin-polarised core-hole run (45 atoms, 6 k-points): 24 min on 32 vCPUs (AMD EPYC).", "r²SCAN+rVV10 single point (5 atoms, 54 k-points): 8 s on 4 vCPUs (AMD EPYC).", "r²SCAN single point (5 atoms, 54 k-points): 8 s on 4 vCPUs (AMD EPYC).", "r²SCAN ΔSCF core-level binding energy from a ground state and a spin-polarised core-hole run (45 atoms, 6 k-points): 1.8 min on 16 vCPUs (AMD EPYC).", "Together these used 13 vCPU-hours."]}}